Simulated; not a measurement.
{"formula": "SrYGaS4", "space_group": "P2_1/m", "property": "relaxed structure and formation energy", "method": {"name": "r²SCAN", "program": "dft", "known_error": "On compounds other than oxides and halides in our tests, it missed measured formation enthalpies by 0.06 eV per atom and volumes by 1.6% on average. Its competing phases and elements may have used any of our builds. Put on one zero, their energies agreed within 0.13 meV per atom in nine of ten, but about one magnetic run in fifty ended in another state."}, "notes": ["A learned potential took the relaxation's first steps, and DFT finished it. No distortion of lower symmetry was looked for, except any that an order of spins or orbitals brings, so the crystal may be unstable against one.", "The hull is built from a list of measured and predicted phases of these elements, in the same method. Most of those were relaxed by a learned potential and then loosely by DFT, which in a few left the potential's cell as it was.", "In our tests the cohesive energies of 22 transition metals missed by 0.4 eV per atom on average, and a compound carries its elements' errors in proportion.", "A label such as S1 counts that element's sites, in the structure's order.", "Our list of phases has no other structure of this formula, so none was compared.", "The gap in r²SCAN is typically 20 to 30% too narrow, by our tests."], "structure": {"cell": {"a": 6.512, "b": 6.663, "c": 8.017, "beta": 107.15}, "sites": [["Sr", "2e", 0.2478, 0.25, 0.0599], ["Y", "2e", 0.2223, 0.25, 0.5546], ["Ga", "2e", 0.7606, 0.25, 0.6803], ["S", "2e", 0.5489, 0.25, 0.4052], ["S", "2e", 0.5599, 0.25, 0.8629], ["S", "4f", 0.0019, 0.5051, 0.7292]], "relaxed_in": "r²SCAN", "before_relaxation": {"source": "a calculated one from the Alexandria database", "space_group": "P2_1/m", "cell": {"a": 6.551, "b": 6.705, "c": 8.051, "beta": 107.03}, "sites": [["Sr", "2e", 0.2477, 0.25, 0.0599], ["Y", "2e", 0.2213, 0.25, 0.5543], ["Ga", "2e", 0.7589, 0.25, 0.6792], ["S", "2e", 0.546, 0.25, 0.404], ["S", "2e", 0.5568, 0.25, 0.862], ["S", "4f", 0.0017, 0.5054, 0.729]]}}, "values": {"formation_energy_eV_per_atom": -1.837, "energy_above_hull_meV_per_atom": 83, "cohesive_energy_eV_per_atom": 4.78, "band_gap_eV": 2.06, "gap_is_direct": false, "least_direct_gap_eV": 2.25, "density_g_per_cm3": 3.74, "volume_Å3_per_atom": 23.74, "magnetic_order": "none", "dimensions_of_bonding": 3, "is_polar": false, "nearest_neighbours_Å": {"Ga–S": 2.23, "Y–S": 2.73, "Sr–S": 2.88}, "neighbours": {"Sr": "8 S (6 at 2.88 to 3.16 and 2 at 3.55 Å)", "Y": "8 S (6 at 2.73 to 2.85 and 2 at 3.62 Å) and 2 Ga at 3.35 and 3.44 Å [1 more S at 4.19 Å]", "Ga": "4 S (2 at 2.23 and 2 at 2.27 Å) [GaS₄ tetrahedron, angles 97 to 113°]", "S1": "1 Ga at 2.23 Å, 3 Y (1 at 2.73 and 2 at 3.62 Å) and 1 Sr at 2.88 Å", "S2": "1 Ga at 2.23 Å, 1 Y at 2.78 Å and 3 Sr (1 at 2.92 and 2 at 3.55 Å)", "S3": "1 Ga at 2.27 Å, 2 Y at 2.83 and 2.85 Å and 2 Sr at 3.13 and 3.16 Å"}, "shortest_distances_of_other_pairs_Å": {"Sr–Ga": 3.69}, "lowest_mixture_of_other_formulas": [{"formula": "SrGa2S4", "space_group": "Fddd", "share_of_atoms": 0.5, "formation_energy_eV_per_atom": -1.379, "structure_is_from": "the Materials Project"}, {"formula": "SrY2S4", "space_group": "Pnma", "share_of_atoms": 0.5, "formation_energy_eV_per_atom": -2.462, "structure_is_from": "the Materials Project"}], "energy_above_that_mixture_meV_per_atom": 83}, "notes_on_the_results": {"notes": ["Through its 8 S, Sr shares faces with 2 Y, edges with 4 Sr, 2 Y and 3 Ga, and corners with 2 Sr, 4 Y and 2 Ga. Through its 8 S, Y shares faces with 2 Sr, edges with 2 Sr, 4 Y and 4 Ga, and corners with 4 Sr and 2 Y. Through its 4 S, Ga shares edges with 3 Sr and 4 Y, and corners with 2 Sr.", "The formation energy is relative to fcc Sr (ferromagnetic in r²SCAN, unlike the real metal; the moments lower that metal by about 8 meV per Sr atom), hcp Y (ferromagnetic in r²SCAN, unlike the real metal; the moments lower that metal by about 40 meV per Y atom), α-Ga and orthorhombic S₈.", "No moments survive from a start with parallel spins.", "The band gap is indirect, from Γ to the zone-boundary point k = (0.5, 0, 0). The least direct gap lies at the zone-boundary point k = (0.5, 0, 0). Here k is in the reciprocal axes of the conventional cell."]}, "run_times": {"relaxation_and_ground_state": ["The learned potential PET-MAD, first guess at the structure, which DFT may not use (14 atoms): 17 s on 4 vCPUs (AMD EPYC).", "r²SCAN single point, 2 runs (14 atoms): 15 s (30 k-points, spin-polarised) and 20 s (120 k-points) on 4 vCPUs (AMD EPYC).", "r²SCAN relaxation (14 atoms, 30 k-points, 4 steps): 9 s on 16 vCPUs (AMD EPYC).", "r²SCAN single point with band energies (14 atoms, 30 k-points, bands at 76 k-points): 11 s on 16 vCPUs (AMD EPYC).", "r²SCAN single point with band energies, 2 runs (14 atoms, 30 k-points): 11 s (bands at 10 k-points) and 16 s (bands at 21 k-points) on 4 vCPUs (AMD EPYC).", "Together these used 11 vCPU-minutes."]}}